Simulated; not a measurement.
{"formula": "Hf2ZrRh3", "space_group": "P4/mmm", "property": "Bader charges", "method": {"name": "r²SCAN, with Bader's analysis of the density", "program": "our DFT code", "known_error": "In our tests on over 100 crystals, our DFT code's and VASP's mean charges of an element differed by 0.01 e in the median, and by about 0.3 e at most, in perchlorates, where our DFT code's match a calculation with all the electrons."}, "notes": ["A Bader charge is not an oxidation state: in a salt it's usually smaller, and in an alloy it also counts how the atoms share the space.", "Our own script averages the atoms' charges, and gives any maximum of the density on a bond between two like atoms of a non-metal or metalloid to those atoms.", "Electrons between the atoms, as in an electride, count as an atom's unless the density has a maximum there.", "The values leave out spin–orbit coupling."], "structure": {"cell": {"a": 3.174, "c": 10.383}, "sites": [["Hf", "2g", 0, 0, 0.3355], ["Zr", "1a", 0, 0, 0], ["Rh", "1d", 0.5, 0.5, 0.5], ["Rh", "2h", 0.5, 0.5, 0.1869]], "relaxed_in": "r²SCAN", "starting_structure": "a calculated one from the Alexandria database"}, "values": {"mean_charges_e": {"Hf": 1.63, "Zr": 1.45, "Rh": -1.57}, "mean_basin_volumes_Å3": {"Hf": 12.8, "Zr": 15.0, "Rh": 21.3}}, "ground_state": {"method": "r²SCAN", "program": "our DFT code", "energy_above_hull_meV_per_atom": 74, "magnetic_order": "none"}, "run_times": {"this_property": ["Our DFT code, r²SCAN single point with Bader charges (6 atoms, 864 k-points): 19 s on 4 vCPUs (AMD EPYC)."]}}